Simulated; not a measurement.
{"formula": "Mg2TeS", "space_group": "R3m", "property": "lattice thermal conductivity", "of": {"temperature_K": 600}, "method": {"name": "the phonons' Boltzmann equation with three-phonon, four-phonon and isotope scattering, and wave-like tunnelling between branches, on forces from r²SCAN+rVV10", "program": "The DFT code, phono3py 4.13 and FourPhonon 1.3, with our own scripts for the force constants", "known_error": "In our test of r²SCAN near 300 K on 44 crystals that are bonded in three dimensions, it lay typically 13% above single crystals' measured values and 50% above polycrystals', and one in ten was off by a factor of 2."}, "notes": ["Te and S are ordered here on sites with like surroundings, over which a real sample may mix them at random. The conductivity is the ordered model's. Scattering by disorder is left out, so the disordered alloy's may be several times lower, above all where it mixes unlike masses.", "The conductivity is a mean over directions, for the perfect lattice as it is at 0 K, whether or not that survives to this temperature.", "The force constants were fitted to the forces in 150 randomly displaced supercells, with Born charges found by perturbation theory with r²SCAN.", "The strongest bonds set the cubic forces' share, which says little of a loosely held atom.", "The carriers' medians are weighted by the heat that each mode carries, and that of the free path needn't be the product of the other two. These medians follow whichever modes still carry the heat, so more scattering can raise them.", "Branches are counted from the lowest at each wavevector.", "The phonons' mesh has 3,249 wavevectors, and a listed mode's share of the heat is that of all its equivalent wavevectors together. The modes nearest Γ also stand for the longer waves that the mesh misses, so their shares, and those of the lowest frequencies, depend on the mesh. The four-phonon rates are sampled at random, so the lifetime and share of a mode that is scattered mostly that way can be far off.", "Tunnelling between branches is in the conductivity, and is left out of the shares of the heat and of the medians.", "The grains' walls are taken to scatter every phonon. The values by axis within one grain include tunnelling.", "An element's sites are numbered in the order in which the structure lists them.", "Wavevectors q are in the reciprocal axes of the conventional cell.", "The values leave out spin–orbit coupling.", "The remaining notes are on the crystal's structure and ground state.", "The gap in r²SCAN+rVV10 is typically 20 to 30% too narrow, by our tests.", "With spin–orbit coupling a gap in r²SCAN+rVV10 is usually too narrow, so it needn't be nearer the real one than the gap without."], "caution": "The crystal's structure or ground state is in some doubt; see the notes after the results.", "structure": {"cell": {"a": 4.26, "c": 21.056}, "sites": [["Mg", "3a", 0, 0, 0], ["Mg", "3a", 0, 0, 0.4805], ["Te", "3a", 0, 0, 0.6124], ["S", "3a", 0, 0, 0.1159]], "relaxed_in": "r²SCAN+rVV10", "starting_structure": "a calculated one from the Materials Project"}, "values": {"conductivity_W_per_m_K": 4.9, "conductivity_by_axis_W_per_m_K": {"a": 5.6, "b": 5.6, "c": 3.6}, "isotopically_pure_conductivity_W_per_m_K": 5.0, "conductivity_in_100_nm_grains_W_per_m_K": 3.6, "conductivity_by_axis_within_one_100_nm_grain_W_per_m_K": {"a": 4.2, "b": 4.2, "c": 2.3}, "frequency_below_which_heat_is_carried_in_100_nm_grains_cm-1": {"50%": 63, "90%": 148}, "percent_of_heat_by_the_lowest_three_branches_in_100_nm_grains": 65, "lattice_thermal_diffusivity_mm2_per_s": 3.4, "isochoric_heat_capacity_MJ_per_m3_K": 1.47, "heat_carriers": {"median_free_path_nm": 22, "median_speed_km_per_s": 2.3, "median_lifetime_ps": 11, "percent_of_heat_capacity_that_carries_half_the_heat": 3.5}, "frequency_below_which_heat_is_carried_cm-1": {"50%": 53, "90%": 135}, "percent_of_heat_by_frequency_cm-1": {"0 to 20": 8, "20 to 40": 26, "40 to 60": 24, "60 to 80": 14, "80 to 100": 7, "100 to 120": 6, "120 to 140": 5, "140 to 160": 3, "160 to 180": 2, "over 180": 4}, "percent_of_heat_by_branch": {"1": 20, "2": 32, "3": 21, "4": 12, "5": 10, "6": 3, "7 to 12": 2}, "modes_that_carry_the_most_heat": [{"branch": 3, "at": "q = (1/19, 0, 0)", "equivalent_wavevectors": 6, "frequency_cm-1": 23, "speed_km_per_s": 4.8, "lifetime_ps": 57, "percent_of_heat": 3.3}, {"branch": 2, "at": "q = (1/19, 0, 0)", "equivalent_wavevectors": 6, "frequency_cm-1": 12, "speed_km_per_s": 2.5, "lifetime_ps": 130, "percent_of_heat": 2.0}, {"branch": 1, "at": "q = (1/19, 0, 0)", "equivalent_wavevectors": 6, "frequency_cm-1": 10, "speed_km_per_s": 2.4, "lifetime_ps": 120, "percent_of_heat": 1.8}, {"branch": 3, "at": "q = (0, 1/19, 1/3)", "equivalent_wavevectors": 6, "frequency_cm-1": 33, "speed_km_per_s": 4.3, "lifetime_ps": 38, "percent_of_heat": 1.7}, {"branch": 3, "at": "q = (1/19, 0, 1/3)", "equivalent_wavevectors": 6, "frequency_cm-1": 31, "speed_km_per_s": 4.4, "lifetime_ps": 35, "percent_of_heat": 1.6}, {"branch": 2, "at": "q = (1/19, 0, 1/3)", "equivalent_wavevectors": 6, "frequency_cm-1": 18, "speed_km_per_s": 2.4, "lifetime_ps": 100, "percent_of_heat": 1.4}, {"branch": 3, "at": "q = (0, 0, 1/3)", "equivalent_wavevectors": 2, "frequency_cm-1": 28, "speed_km_per_s": 5.2, "lifetime_ps": 45, "percent_of_heat": 1.3}, {"branch": 3, "at": "q = (1/19, 1/19, 1/3)", "equivalent_wavevectors": 12, "frequency_cm-1": 43, "speed_km_per_s": 3.9, "lifetime_ps": 21, "percent_of_heat": 1.2}], "heat_capacity_weighted_anharmonic_linewidth_percent_of_frequency": 2.6, "that_linewidth_without_four_phonon_scattering_percent": 1.3, "cubic_forces_at_classical_thermal_displacements_percent_of_harmonic": 30, "four_phonon_percent_of_heat_carrying_phonons_scattering": 24, "tunnelling_percent_of_conductivity": 2}, "ground_state": {"method": "r²SCAN+rVV10", "program": "dft", "energy_above_hull_meV_per_atom": 97, "magnetic_order": "none"}, "notes_on_the_results": {"notes": ["The conductivity would be 40% higher without four-phonon scattering, and 5% lower in the relaxation-time approximation.", "Our own correction for the longest sound waves, which phono3py's mesh samples poorly, gives 7% of the conductivity.", "By the fitted force constants, the lowest optical mode at Γ is 63 cm⁻¹, moving the atoms mostly perpendicular to c, with 39% of its kinetic energy on S, 37% on Mg (34% on Mg2) and 24% on Te; and the lowest mode of the waves that double the cell, at q = (0, 0, 3/2), is 32 cm⁻¹, moving the atoms mostly perpendicular to c, with 78% of its kinetic energy on Te and 17% on Mg (15% on Mg1). Under 40 cm⁻¹ the fit can be off by tens of cm⁻¹, and can hide a weak instability. A mode can be low because its atoms are heavy, so these shares needn't show which atom is held most loosely.", "A separate calculation of its harmonic spectrum, by frozen waves, found no imaginary mode at its own wavevectors.", "The remaining notes are on the crystal's structure and ground state.", "Another structure of this formula, one from Alexandria in space group I-42d, lies 42 meV per atom below the crystal."]}, "run_times": {"this_property": ["Drawing of randomly displaced supercells: 1 s on 4 vCPUs (AMD EPYC).", "r²SCAN+rVV10 single point, 80 runs: from 5 s (32 atoms, 2×2×2 k-mesh) to 16 s (32 atoms, 18 k-points) on 16 vCPUs, summing to 11 min.", "r²SCAN+rVV10 single point, 74 runs: from 7 s (16 atoms, 2×2×2 k-mesh) to 21 s (28 atoms, 2×2×2 k-mesh) on 4 vCPUs (AMD EPYC), summing to 18 min.", "r²SCAN DFPT permittivity and Born charges with their ground state (4 atoms, 196 k-points, further k-points of its own for the field's response): 44 s on 4 vCPUs (AMD EPYC).", "phono3py and FourPhonon, phonon Boltzmann transport with three-phonon scattering and randomly sampled four-phonon processes, after a fit of force constants to given forces (4 atoms, 3,249 three-phonon q-points): 2.9 min on 16 vCPUs (AMD EPYC).", "Together these used 5.1 vCPU-hours."]}}